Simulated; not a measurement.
{"formula": "CoInNbS3", "space_group": "P2_1/m", "property": "magnetic ground state among collinear orders", "method": {"name": "r²SCAN", "program": "dft", "known_error": "On metals of V to Ni other than oxides and halides in our tests, it told rightly whether a magnet has a net moment or is an antiferromagnet in 82 of 96, made strong magnets' net moments 14% too large on average, and gave moments to 13 of 22 that have no magnetic order. Its competing phases and elements may have used any of our builds. Put on one zero, their energies agreed within 0.13 meV per atom in nine of ten, but about one magnetic run in fifty ended in another state."}, "notes": ["The moments are spins alone, and a site's is that within a sphere whose radius is about 0.4 of its atom's shortest bond.", "A label such as S3 counts that element's sites, in the structure's order.", "Plain r²SCAN's moments in the antiferromagnetic metals that we tested were about right where the measured ones are large, but 1 to 2 μB too high where those are about 2 μB or less. Plain r²SCAN also gives moments, small or large, to many metals that have no magnetic order.", "r²SCAN puts the magnetic metals Cr, Fe and Co too low in energy beside many of their compounds, so this crystal's energy above the hull may be too high."], "caution": "Some of these results are doubtful; see the notes after them.", "structure": {"cell": {"a": 7.883, "b": 3.474, "c": 9.966, "beta": 116.13}, "sites": [["Co", "2e", 0.0782, 0.25, 0.1078], ["In", "2e", 0.322, 0.25, 0.7902], ["Nb", "2e", 0.7139, 0.25, 0.6762], ["S", "2e", 0.07, 0.25, 0.3295], ["S", "2e", 0.5532, 0.25, 0.3839], ["S", "2e", 0.7664, 0.25, 0.9328]], "relaxed_in": "r²SCAN", "starting_structure": "a calculated one from the Alexandria database"}, "values": {"magnetic_order": "antiferromagnetic", "kind_of_order_is_decided_in_this_method": false, "net_moment_μB_per_formula_unit": 0.0, "site_moments_μB": {"Co": [1.48, -1.48], "Nb": [0.29, -0.29], "S3": [0.07, -0.07]}, "list_of_orders": [{"order": "spins opposed in none of the Co–Co pairs at 2.60 Å, none at 7.90 Å and all at 7.91 Å", "energy_meV_per_magnetic_atom": -1.0}, {"order": "the ground state's order (spins opposed in none of the Co–Co pairs at 2.60 Å, all at 7.90 Å and all at 7.91 Å)", "energy_meV_per_magnetic_atom": -0.5}, {"order": "spins opposed in none of the Co–Co pairs at 2.60 Å, all at 7.90 Å and none at 7.91 Å", "energy_meV_per_magnetic_atom": -0.3}, {"order": "parallel spins on Co with Nb opposed", "energy_meV_per_magnetic_atom": 0}, {"order": "spins opposed in all of the Co–Co pairs at 2.60 Å, all at 7.90 Å and none at 7.91 Å", "energy_meV_per_magnetic_atom": 132}]}, "ground_state": {"method": "r²SCAN", "program": "dft", "energy_above_hull_meV_per_atom": 114}, "notes_on_the_results": {"notes": ["By their coarse meshes of k-points, the list's energies can be several meV off.", "The crystal's relaxation moved far from the starting structure.", "The magnetic order is undecided, since the lowest states are too close to rank with confidence. One of them has a net moment of 1.2 μB per formula unit, and the values are for another. Spins are parallel out to 6.95 Å, and opposed in all of the Co–Co pairs at 7.88 Å and in all at 7.91 Å. The spins form (1 0 −2) layers 1.3 to 3.5 Å apart, two up and two down.", "This is the lowest state found from 22 collinear starts. The list's distances and energies, per Co, are from rougher runs with fewer k-points, on the structure relaxed from parallel spins. With the two compared states relaxed and with the full k-points, this state lies 0.9 meV per Co below the state whose large Co spins are parallel. The order that is lowest in the list has no final run to set against this one, so the pattern of the opposed spins is in doubt. The list leaves out further states, from +28 up.", "The ground state's bands, in r²SCAN, touch or overlap only slightly, and that functional can close a real gap."]}}